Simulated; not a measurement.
{"title": "Selective deposition: HfCp(NMe₂)₃ [(cyclopentadienyl)tris(dimethylamido)hafnium] on a layer of the inhibitor BuNH₂ [butylamine] on amorphous Si₃N₄ with 4.3 NH₂ and 4.3 NH per nm²", "layer": {"each_molecule_binds_by": "BuNH₂ → C₄H₁₁N*", "note": "The layer is taken as given here, whether or not it would form and last at a process's temperature."}, "notation": "A star marks what is bound to the surface, and an inhibitor's group is written as its formula in square brackets.", "series": [{"series": "Selective deposition: HfCp(NMe₂)₃ [(cyclopentadienyl)tris(dimethylamido)hafnium] on a layer of BuNH₂ [butylamine] on each surface", "what_changes": "the surface"}, {"series": "Selective deposition: each precursor on a layer of BuNH₂ [butylamine] on amorphous Si₃N₄ with 4.3 NH₂ and 4.3 NH per nm²", "what_changes": "the precursor"}, {"series": "Selective deposition: HfCp(NMe₂)₃ [(cyclopentadienyl)tris(dimethylamido)hafnium] on a layer of each inhibitor on amorphous Si₃N₄ with 4.3 NH₂ and 4.3 NH per nm²", "what_changes": "the inhibitor"}], "method": {"slab": "The slab was cut from a glass that learned NEP potentials quenched from the melt, and that r²SCAN+rVV10 relaxed to zero stress. Its lower part is held, and the cut bonds there are capped with H. The learned PET-MAD-S 1.6 annealed both the glass and the slab's top, and r²SCAN+rVV10 then chose among several forms. Learned potentials proposed the layer's packing. For this record DFT relaxed all but the 39 held atoms of the slab's 137 (Si₃₁C₈H₅₀N₄₈), in a periodic cell of 10.73 by 10.87 Å at 87° (1.16 nm²) that is 30 Å high. Those atoms and that height are the full layer's.", "dft": "Plane-wave PAW DFT, with a cutoff of 510 eV (around which the plane waves fade out), the Γ point alone, Gaussian smearing of 0.01 eV and a dipole correction. Each gas is one molecule in a box, at the same cutoff. Structures were converged on r²SCAN+rVV10's own forces, to 0.05 eV/Å, or at worst 0.1, unless a doubt says otherwise, by our optimiser, in which a learned potential only chooses the next point. Each energy is then a single point with a search for lower electronic states, magnetic ones included. The values in HSE06-D3(BJ), optB88-vdW, rev-vdW-DF2 and ωB97M-V are such single points on r²SCAN+rVV10's structures, and not those methods' own minima or saddles.", "search": "The structures were proposed by the potential PET-MAD (PET-MAD-S 1.6, learned from r²SCAN without spin), with D3(BJ) added. For binding, the whole precursor was dropped on the layer from up to 32 starts, and the lowest were briefly annealed with the layer. A reaction's own start counts as bound too, unless the potential's way in to it has a hump that would hinder it. A lower start behind such a hump is noted, or listed as a reaction if it binds by over 1.8 eV. Each search's energies count from the lowest, in DFT, of a few forms of the layer alone, among them any lower one that it had itself made. These reactions were searched, unless a note says otherwise: the sort that is fastest on the clean face and up to two others, at the roomiest places that the layer leaves, and the likeliest of a few sorts of attack on the inhibitor. For each, the precursor was lowered into the layer from up to 32 starts, held with its bonds half made, and annealed. The lowest structures were climbed to saddles, or scanned along those bonds. Where the top was low, the precursor was also drawn back out by stages, to look for a higher point on its way in. DFT then converged the best path's top and its products, but didn't follow the path between them. A saddle has a negative curvature in DFT along the reacting bonds, and may have soft unstable motions besides. Where none was reached, the top is a structure that springs held, without the springs' energy, which can lie above or below the true saddle. Where the way in has a top too, the values are for the one whose free energy at 500 K is estimated to be higher, and each rate takes whichever is higher by its own method and temperature. A second learned potential also annealed some of the best structures, and its structure is used where DFT found that clearly lower. A lower pose or path, or another reaction altogether, may exist.", "states": "All of these are r²SCAN+rVV10's, unless a key names another method. An atom's number is its place in the cell, and a bonded neighbour is any atom within about 1.3 times the sum of the covalent radii, which at a saddle can be a mere contact. Energies count from the surface before the step, with any arriving gas far away. A slab's gap and edges are those of the whole thin slab at its k-points, surface states and underside included, so they aren't the material's own. The dipole is the whole cell's, and is positive where its positive end is on top. The room above a site is the mean distance to the inhibitors' nearest heavy atom from points 1.5, 3 and 4.5 Å above it, each counted up to 6 Å. Positions are those of the precursor and the atoms that hold it, with the vacuum along +z.", "rates": "Rates are by transition-state theory, from each named method's energies on r²SCAN+rVV10's structures, with a value for each temperature. The spread is the range of the methods' logarithms. rev-vdW-DF2 and optB88-vdW are close kin, so their agreement shows little. Gases are ideal, with their translation, rigid rotation, symmetry number and spin. Calculated vibrations are r²SCAN+rVV10's harmonic ones, of the whole molecule and of the surface's light atoms that it engages. A small imaginary one counts as real, and any under 50 cm⁻¹ is raised to that. Estimated vibrations come from a rule of ours, which turns a gas's rigid motions into soft vibrations and is fitted to calculated ones, so their prefactors are only typical ones. On 919 calculated states, most of them outside that fit, it misses the free energy's thermal part by 12% on average (about 13-fold in a rate at 280 °C), and by far more with bulky ligands, so it's shifted to match a like calculated state where there is one. For a bulky precursor that is bonded or reacting on an insulator's layer, that shift instead comes from fits of ours to how tightly its structure is held, made on about 4,000 calculated states. With each face left out in turn, they miss those states' thermal part by 5% on average (about threefold in a rate at 250 °C). They're less sure in the most crowded states, and at a top that is no saddle. Every site is taken to cover 0.2 nm², to match the calculated one, to ignore its neighbours and to trap each molecule that strikes it while it's empty. Desorption follows from that by detailed balance. “At once” marks a constant over kT/h, about 10¹³ s⁻¹, where this theory fails and no spread is given. A reaction's rate is how fast an unreacted site is converted for good, if that were its only reaction. A product can fall back until its by-product leaves, or until a further step uses it up, which is assumed to take a second. Only the time that a site spends unreacted is counted, so a rate can exceed that step's. The rate includes the wait for a molecule, so it can't exceed the collisions, and methods that all reach that limit may still differ on the barrier. Tunnelling, other conformers and a weakly bound molecule's free gliding are left out, so the spread isn't the whole error. These are single steps on an ideal face, and not rates of growth."}, "known_errors": ["This method's transition states missed our check against measurements: r²SCAN+rVV10 put 18 of 19, mostly of small molecules on silicon and metals, lower against the gas than experiments do, and was off by 0.38 eV on average (76% of their mean size, or 3.7 decades in a rate at 250 °C), and rev-vdW-DF2 by 0.30 eV (59%). A second check judged r²SCAN+rVV10's mean errors by pass marks that we fixed beforehand. Its measurements are mostly of small molecules, and its desorptions mostly of weakly bound ones, near 200 K. The 55 free-energy barriers to desorption from metals were 22% off, mostly too high, which passes, but is no better than guessing one value for all (rev-vdW-DF2 was 30% off, mostly too low, and misses). Without Au and Ag r²SCAN+rVV10's error is 32%, which would miss. The 31 on bare oxides and graphite were 18% off, which passes (rev-vdW-DF2 was 29% off, and misses). The 20 prefactors of desorption were 1.5 decades off, mostly too high, which only just passes, but is no better than guessing one value for all. The 16 free-energy barriers to a first reaction on metals were 26% off, mostly too low, which misses (rev-vdW-DF2 was 26% off, mostly too low, and misses). The 14 free-energy barriers to a layer's decomposition on metals were 51% off, mostly too high, which misses, and is no better than guessing one value for all (rev-vdW-DF2 was 50% off, and misses). The worst was four times too high, in a perfect layer that left its fragments no free site, and 3 more layers gave no value. The 10 chances that a precursor reacts at a collision were 4.2 decades off, too high in 8, which misses, and is no better than guessing one value for all (rev-vdW-DF2 was 4.0 decades off, too high in 8, and misses). About half of those references are our estimates from the dose that saturates a face, whereas the calculation is for its best site. The 12 chances that H₂ or CH₄ reacts at a collision with a metal were 1.6 decades off, too high in 12, which passes (rev-vdW-DF2 was 1.0 decades off, too high in 10, and passes). The 43 full layers' densities were 27% off, which misses. On metals the outcome was right for 42 of 43 molecules that react on heating, and 18 of 27 that leave whole, which misses. Another 5 of its slowest cases hadn't ended. No rate was checked for a precursor of Mo, Ru or Hf, on a native oxide, or for any precursor on a layer.", "The layer is one packing in a small periodic cell, on an ideal slab, and a missing molecule repeats in every cell. A real layer has a range of gaps, and boundaries and dirt, and can spread aside to make room. A co-reactant can also change it, as by hydrolysing a silane's remaining ligands. So these numbers don't say whether a real film grows. No barrier in a layer has been checked against a measurement.", "Forty cases on layers were searched again, from another seed and with twice the effort. In r²SCAN+rVV10, 76 bound states moved by 0.06 eV on average (5% of the binding), and three were lower by 0.2 to 0.9 eV. 126 reactions' tops moved by 0.15 eV (13% of their mean distance from the gas's level): 12 were lower by 0.2 to 1.3 eV, and 14 higher by 0.2 to 1.0. So the fastest rate at 250 °C moved over a hundredfold on 17 of 75 faces. Both searches share their potentials and their rules for sites, and can miss the same path.", "Outside the rates, energies are electronic ones, extrapolated to no smearing, with no zero-point, thermal or entropy terms and no spin–orbit coupling. They hold for this slab and coverage, and the slab's size wasn't varied for this case.", "These are calculated steps on ideal slabs, and no forecast of whether or where a film grows, even where the methods agree. A rule that we built on such steps called 22 of 50 published cases of selective deposition rightly (44%), where always saying “no selectivity” gets 25.", "The Si₃N₄ slab isn't in its lowest form. The values here count from the slab as it was prepared, unless they say otherwise."], "doubts": ["This is one patch of 1.2 nm² of one glass, whose sites differ from each other and from other patches'. Its top has tetrahedra that share an edge, which may be unusually reactive."], "on_the_full_layer": {"the_layer_alone": {"room_above_the_roomiest_site_Å": 4.1, "gap_eV": {"r²SCAN+rVV10": 3.35, "HSE06-D3(BJ)": 3.76}, "band_edges_from_the_vacuum_eV": {"r²SCAN+rVV10": {"highest_filled": -3.84, "lowest_empty": -0.49}, "HSE06-D3(BJ)": {"highest_filled": -4.42, "lowest_empty": -0.66}}, "dipole_e_Å": 0.84}, "binding": {"value": {"quantity": "adsorption energy of the whole precursor, which is negative where it binds", "eV": {"r²SCAN+rVV10": -1.06, "HSE06-D3(BJ)": -1.1, "optB88-vdW": -1.35, "rev-vdW-DF2": -0.94, "ωB97M-V": -1.25}, "agreement": "The slab's 5 methods with dispersion agree on the sign, and span 0.41 eV, or 39% of r²SCAN+rVV10's value."}, "held_by": "no bond or hydrogen bond, going by distances", "shortest_distances_Å": {"its C to the face's H": 2.47}, "height_of_its_Hf_above_the_undisturbed_layer's_highest_heavy_atom_Å": 1.0, "bader_charge_of_the_bound_molecule_e": -0.01}, "reactions": [{"sort": "exchange of its NMe₂ with the face's N–H", "equation": "N–H* + HfCp(NMe₂)₃ → N–Hf(C₅H₅)(NMe₂)₂* + HNMe₂"}, {"sort": "an attack at the inhibitor's own N–H", "equation": "[C₄H₁₀N]H* + HfCp(NMe₂)₃ → [C₄H₁₀N]Hf(C₅H₅)(NMe₂)₂* + HNMe₂", "outcome": "DFT converged a saddle. On the way in between the inhibitors, the potential found no hump that lay above both its own top of the reaction and a level 1.1 eV under the gas.", "doubts": ["Some of these results are doubtful; see the notes after them."], "values": [{"quantity": "energy of the saddle, from the layer and the gas apart", "eV": {"r²SCAN+rVV10": -0.02, "HSE06-D3(BJ)": -0.01, "optB88-vdW": -0.26, "rev-vdW-DF2": 0.12, "ωB97M-V": -0.1}, "agreement": "The slab's 5 methods with dispersion disagree on the sign, and span 0.38 eV."}, {"quantity": "barrier, from the bound precursor to the saddle", "eV": {"r²SCAN+rVV10": 1.05, "HSE06-D3(BJ)": 1.08, "optB88-vdW": 1.09, "rev-vdW-DF2": 1.06, "ωB97M-V": 1.15}, "agreement": "The slab's 5 methods with dispersion span 0.10 eV, or 10% of r²SCAN+rVV10's value."}, {"quantity": "reaction energy with all the products on the surface, from the layer and the gas apart", "eV": {"r²SCAN+rVV10": -0.72, "HSE06-D3(BJ)": -0.7, "optB88-vdW": -0.94, "rev-vdW-DF2": -0.51, "ωB97M-V": -0.96}, "agreement": "The slab's 5 methods with dispersion agree on the sign, and span 0.45 eV, or 62% of r²SCAN+rVV10's value."}, {"quantity": "reaction energy with its last product in the gas, from the layer and the gas apart", "eV": {"r²SCAN+rVV10": -0.3, "HSE06-D3(BJ)": -0.4, "optB88-vdW": -0.48, "rev-vdW-DF2": -0.19, "ωB97M-V": -0.47}, "agreement": "The slab's 5 methods with dispersion agree on the sign, and span 0.29 eV, or 97% of r²SCAN+rVV10's value."}], "states": [{"state": "the reaction's top", "energy_eV": -0.02, "lengths_Å": {"H120–N150": 1.34, "Hf138–N110": 2.32, "N110–H120": 1.25, "Hf138–N150": 2.35}, "height_of_its_Hf_above_the_undisturbed_layer's_highest_heavy_atom_Å": 0.9, "bonded_neighbours_Å": {"N110": "H121 1.01, H120 1.25, C109 1.48, Hf138 2.32", "H120": "N110 1.25, N150 1.34, Hf138 2.32", "Hf138": "N159 2.05, N168 2.10, N110 2.32, N150 2.35, H120 2.32, C143 2.48, C142 2.49, C139 2.50, C141 2.53, C140 2.55", "N150": "H120 1.34, C151 1.45, C149 1.45, Hf138 2.35"}, "bader_charges_e": {"N110": -1.24, "H120": 0.48, "Hf138": 2.4, "N150": -1.22}, "gap_eV": {"r²SCAN+rVV10": 3.29, "HSE06-D3(BJ)": 4.19}, "dipole_e_Å": 0.44}, {"state": "the products on the surface", "energy_eV": -0.72, "lengths_Å": {"H120–N150": 1.02, "Hf138–N110": 2.08, "N110–H120": 2.39, "Hf138–N150": 2.81}, "height_of_its_Hf_above_the_undisturbed_layer's_highest_heavy_atom_Å": 1.0, "bonded_neighbours_Å": {"N110": "H121 1.02, C109 1.46, Hf138 2.08", "H120": "N150 1.02", "Hf138": "N168 2.06, N159 2.07, N110 2.08, N150 2.81, C142 2.54, C143 2.54, C139 2.56, C141 2.56, C140 2.57", "N150": "H120 1.02, C151 1.46, C149 1.46, Hf138 2.81"}, "bader_charges_e": {"N110": -1.27, "H120": 0.38, "Hf138": 2.39, "N150": -1.08}, "gap_eV": {"r²SCAN+rVV10": 3.68, "HSE06-D3(BJ)": 4.36}, "dipole_e_Å": 0.29}, {"state": "the surface without what leaves", "energy_eV": -0.3, "lengths_Å": {"Hf138–N110": 2.04}, "height_of_its_Hf_above_the_undisturbed_layer's_highest_heavy_atom_Å": 0.5, "bonded_neighbours_Å": {"N110": "H121 1.01, C109 1.47, Hf138 2.04", "Hf138": "N110 2.04, N159 2.04, N168 2.04, C139 2.52, C140 2.53, C141 2.54, C142 2.55, C143 2.55"}, "bader_charges_e": {"N110": -1.28, "Hf138": 2.35}, "gap_eV": {"r²SCAN+rVV10": 3.66, "HSE06-D3(BJ)": 4.31}, "dipole_e_Å": 0.6}], "positions_Å": {"the reaction's top": "C109 3.73 4.85 16.12; N110 3.38 6.27 16.31; H120 2.13 6.35 16.41; H121 3.76 6.83 15.55; Hf138 2.97 7.51 18.24; C139 3.54 9.52 16.86; C140 2.13 9.51 16.90; C141 1.73 9.72 18.25; C142 2.90 9.87 19.03; C143 4.02 9.75 18.18; H144 4.14 9.32 15.98; H145 1.49 9.37 16.05; H146 0.72 9.74 18.61; H147 2.94 10.02 20.10; H148 5.06 9.77 18.49; C149 0.88 5.19 17.90; N150 1.09 6.48 17.25; C151 -0.19 7.07 16.94; H152 0.33 5.30 18.84; H153 0.31 4.50 17.25; H154 1.83 4.71 18.14; H155 -0.09 8.02 16.42; H156 -0.79 6.40 16.30; H157 -0.79 7.24 17.85; C158 2.70 5.73 20.64; N159 2.28 7.01 20.09; C160 1.34 7.63 20.99; H161 3.44 5.24 19.99; H162 3.17 5.85 21.63; H163 1.85 5.04 20.77; H164 1.78 7.80 21.99; H165 1.00 8.59 20.60; H166 0.44 7.01 21.14; C167 5.49 7.41 20.04; N168 4.96 7.07 18.73; C169 6.05 7.06 17.79; H170 6.02 8.37 20.04; H171 4.69 7.47 20.78; H172 6.22 6.65 20.38; H173 6.85 6.36 18.09; H174 6.53 8.06 17.70; H175 5.71 6.77 16.79"}, "notes_on_the_results": {"doubts": ["Its saddle wasn't followed down to the reactants and the products.", "Its product is a neutral HfC₁₃H₂₇N₃ with no bond to the face or the layer, which could desorb. That wasn't calculated, so its rate isn't that of anything's staying, and leaves out any escape before that product falls back.", "Bonds that the equation doesn't show have changed in the reaction's top (Si69–N110 parted), and its energy includes that.", "Bonds that the equation doesn't show have changed in the products on the surface (Si69–N110 parted), and its energy includes that.", "Bonds that the equation doesn't show have changed in the surface without what leaves (Si69–N110 parted), and its energy includes that."]}}], "not_searched": ["The clean face's reaction HfCp(NMe₂)₃ → HfC₁₁H₂₃N₃*, with new covalent bonds wasn't searched here.", "The clean face's reaction N–H* + HfCp(NMe₂)₃ → N–Hf(NMe₂)₃* + CpH wasn't searched here."], "rates": {"celsius": [150, 250, 350], "gas_pressure_Pa": 10, "log10_collisions_with_a_site_per_second": [4.1, 4.1, 4.0], "the_whole_molecule": {"vibrations": "estimated", "entropy_of_adsorption_J_per_mol_K_at_250_C_and_1_bar": -215, "desorption": {"log10_prefactor_per_second_at_250_C": 19.1, "arrhenius_activation_energy_eV_at_250_C": {"r²SCAN+rVV10": 0.95, "rev-vdW-DF2": 0.83, "optB88-vdW": 1.23, "HSE06-D3(BJ)": 0.98, "ωB97M-V": 1.14}, "log10_rate_constant_per_second": {"r²SCAN+rVV10": [7.8, 9.9, 11.4], "rev-vdW-DF2": [9.2, 11.1, 12.4], "optB88-vdW": [4.4, 7.2, 9.1], "HSE06-D3(BJ)": [7.4, 9.6, 11.1], "ωB97M-V": [5.5, 8.2, 9.9], "spread": [4.8, 3.9, 3.3]}}, "log10_share_of_sites_taken_if_it_did_not_react": {"r²SCAN+rVV10": [-3.6, -5.9, -7.4], "rev-vdW-DF2": [-5.1, -7.0, -8.4], "optB88-vdW": [-0.5, -3.2, -5.1], "HSE06-D3(BJ)": [-3.3, -5.6, -7.1], "ωB97M-V": [-1.4, -4.1, -5.9], "spread": [4.6, 3.8, 3.3]}}, "reactions": [{"equation": "N–H* + HfCp(NMe₂)₃ → N–Hf(C₅H₅)(NMe₂)₂* + HNMe₂"}, {"equation": "[C₄H₁₀N]H* + HfCp(NMe₂)₃ → [C₄H₁₀N]Hf(C₅H₅)(NMe₂)₂* + HNMe₂, where the inhibitor's group is in square brackets", "vibrations": "calculated and estimated", "over_its_transition_state_from_the_bound_molecule": {"log10_prefactor_per_second_at_250_C": 11.9, "arrhenius_activation_energy_eV_at_250_C": {"r²SCAN+rVV10": 0.91, "rev-vdW-DF2": 0.93, "optB88-vdW": 0.95, "HSE06-D3(BJ)": 0.95, "ωB97M-V": 1.02}, "log10_rate_constant_per_second": {"r²SCAN+rVV10": [1.0, 3.1, 4.5], "rev-vdW-DF2": [0.9, 3.0, 4.4], "optB88-vdW": [0.5, 2.7, 4.2], "HSE06-D3(BJ)": [0.5, 2.7, 4.2], "ωB97M-V": [-0.2, 2.1, 3.7], "spread": [1.2, 1.0, 0.8]}}, "log10_reverse_rate_constant_per_second": {"r²SCAN+rVV10": [7.2, 8.5, 9.3], "rev-vdW-DF2": [8.2, 9.2, 10.0], "optB88-vdW": [7.5, 8.7, 9.5], "HSE06-D3(BJ)": [7.4, 8.6, 9.4], "ωB97M-V": [5.3, 7.0, 8.1], "spread": [2.9, 2.2, 1.9]}, "desorption_of_its_by_product": "at once", "log10_chance_that_a_colliding_molecule_reacts_before_it_leaves": {"r²SCAN+rVV10": [-6.7, -6.9, -6.9], "rev-vdW-DF2": [-8.3, -8.2, -8.0], "optB88-vdW": [-3.9, -4.5, -5.0], "HSE06-D3(BJ)": [-6.8, -6.9, -7.0], "ωB97M-V": [-5.8, -6.1, -6.2], "spread": [4.4, 3.7, 3.0]}, "log10_rate_per_site_per_second_if_it_were_the_only_reaction": {"r²SCAN+rVV10": [-2.6, -2.8, -2.9], "rev-vdW-DF2": [-4.2, -4.1, -4.0], "optB88-vdW": [0.1, -0.5, -0.9], "HSE06-D3(BJ)": [-2.7, -2.9, -2.9], "ωB97M-V": [-1.7, -2.0, -2.2], "spread": [4.3, 3.6, 3.1]}}]}}, "on_the_layer_with_one_molecule_missing": {"the_layer_alone": {"room_above_the_roomiest_site_Å": 5.8, "gap_eV": {"r²SCAN+rVV10": 3.77, "HSE06-D3(BJ)": 4.3}, "band_edges_from_the_vacuum_eV": {"r²SCAN+rVV10": {"highest_filled": -4.36, "lowest_empty": -0.59}, "HSE06-D3(BJ)": {"highest_filled": -4.96, "lowest_empty": -0.66}}, "dipole_e_Å": 0.59}, "binding": {"value": {"quantity": "adsorption energy of the whole precursor, which is negative where it binds", "eV": {"r²SCAN+rVV10": -1.17, "HSE06-D3(BJ)": -1.27, "optB88-vdW": -1.46, "rev-vdW-DF2": -1.06, "ωB97M-V": -1.31}, "agreement": "The slab's 5 methods with dispersion agree on the sign, and span 0.40 eV, or 34% of r²SCAN+rVV10's value."}, "held_by": "no bond or hydrogen bond, going by distances", "shortest_distances_Å": {"its C to the face's H": 2.21}, "height_of_its_Hf_above_the_undisturbed_layer's_highest_heavy_atom_Å": 0.2, "bader_charge_of_the_bound_molecule_e": 0.01}, "reactions": [{"sort": "exchange of its NMe₂ with the face's N–H", "equation": "N–H* + HfCp(NMe₂)₃ → N–Hf(C₅H₅)(NMe₂)₂* + HNMe₂"}, {"sort": "an attack at the inhibitor's own N–H", "equation": "[C₄H₁₀N]H* + HfCp(NMe₂)₃ → [C₄H₁₀N]Hf(C₅H₅)(NMe₂)₂* + HNMe₂"}], "not_searched": ["The clean face's reaction HfCp(NMe₂)₃ → HfC₁₁H₂₃N₃*, with new covalent bonds wasn't searched here.", "The clean face's reaction N–H* + HfCp(NMe₂)₃ → N–Hf(NMe₂)₃* + CpH wasn't searched here."], "rates": {"celsius": [150, 250, 350], "gas_pressure_Pa": 10, "log10_collisions_with_a_site_per_second": [4.1, 4.1, 4.0], "the_whole_molecule": {"vibrations": "estimated", "entropy_of_adsorption_J_per_mol_K_at_250_C_and_1_bar": -215, "desorption": {"log10_prefactor_per_second_at_250_C": 19.1, "arrhenius_activation_energy_eV_at_250_C": {"r²SCAN+rVV10": 1.06, "rev-vdW-DF2": 0.94, "optB88-vdW": 1.34, "HSE06-D3(BJ)": 1.16, "ωB97M-V": 1.2}, "log10_rate_constant_per_second": {"r²SCAN+rVV10": [6.5, 8.9, 10.5], "rev-vdW-DF2": [7.8, 10.0, 11.5], "optB88-vdW": [3.1, 6.2, 8.2], "HSE06-D3(BJ)": [5.3, 8.0, 9.7], "ωB97M-V": [4.8, 7.5, 9.4], "spread": [4.7, 3.8, 3.3]}}, "log10_share_of_sites_taken_if_it_did_not_react": {"r²SCAN+rVV10": [-2.4, -4.9, -6.5], "rev-vdW-DF2": [-3.7, -5.9, -7.4], "optB88-vdW": [0.0, -2.1, -4.2], "HSE06-D3(BJ)": [-1.2, -3.9, -5.7], "ωB97M-V": [-0.7, -3.5, -5.3], "spread": [3.7, 3.8, 3.2]}}, "reactions": [{"equation": "N–H* + HfCp(NMe₂)₃ → N–Hf(C₅H₅)(NMe₂)₂* + HNMe₂"}, {"equation": "[C₄H₁₀N]H* + HfCp(NMe₂)₃ → [C₄H₁₀N]Hf(C₅H₅)(NMe₂)₂* + HNMe₂, where the inhibitor's group is in square brackets", "vibrations": "calculated and estimated", "over_its_transition_state_from_the_bound_molecule": {"log10_prefactor_per_second_at_250_C": 11.8, "arrhenius_activation_energy_eV_at_250_C": {"r²SCAN+rVV10": 0.59, "rev-vdW-DF2": 0.64, "optB88-vdW": 0.7, "HSE06-D3(BJ)": 0.66, "ωB97M-V": 0.69}, "log10_rate_constant_per_second": {"r²SCAN+rVV10": [4.8, 6.1, 7.0], "rev-vdW-DF2": [4.1, 5.6, 6.6], "optB88-vdW": [3.4, 5.0, 6.1], "HSE06-D3(BJ)": [3.9, 5.4, 6.4], "ωB97M-V": [3.6, 5.2, 6.2], "spread": [1.4, 1.1, 0.9]}}, "log10_reverse_rate_constant_per_second": {"r²SCAN+rVV10": ["at once", "at once", "at once"], "rev-vdW-DF2": ["at once", "at once", "at once"], "optB88-vdW": ["at once", "at once", "at once"], "HSE06-D3(BJ)": ["at once", "at once", "at once"], "ωB97M-V": [10.8, 11.7, 12.3]}, "log10_chance_that_a_colliding_molecule_reacts_before_it_leaves": {"r²SCAN+rVV10": [-2.0, -3.4, -4.3], "rev-vdW-DF2": [-5.0, -5.9, -6.4], "optB88-vdW": [-0.6, -2.2, -3.3], "HSE06-D3(BJ)": [-1.8, -3.2, -4.2], "ωB97M-V": [-1.2, -2.4, -3.2], "spread": [4.4, 3.7, 3.2]}, "log10_rate_per_site_per_second_if_it_were_the_only_reaction": {"r²SCAN+rVV10": [2.2, 0.7, -0.3], "rev-vdW-DF2": [-0.9, -1.8, -2.4], "optB88-vdW": [2.6, 1.9, 0.7], "HSE06-D3(BJ)": [2.3, 0.8, -0.2], "ωB97M-V": [2.8, 1.7, 0.9], "spread": [3.7, 3.7, 3.3]}}]}}, "run_times": ["annealing of the layer with the learned potential PET-MAD and D3(BJ), 2 runs (121 to 137 atoms): 511 to 518 s each on 16 vCPUs (AMD EPYC).", "search for the precursor's poses on the layer with the learned potential PET-MAD and D3(BJ), 2 runs (159 to 175 atoms): 805 to 1,145 s each on 16 vCPUs (Intel Xeon).", "search for the precursor's reaction in the layer with the learned potential PET-MAD and D3(BJ), 4 runs (159 to 175 atoms): 2,639 to 3,837 s each on 16 vCPUs (AMD EPYC, Intel Xeon).", "r²SCAN+rVV10 relaxation of a molecule in the DFT code, with the learned potential PET-MAD choosing the steps (38 atoms): 99 s on 16 vCPUs (AMD EPYC).", "r²SCAN+rVV10 single point of a molecule in the DFT code, with a search for lower electronic states (38 atoms): 65 s on 16 vCPUs (AMD EPYC).", "r²SCAN+rVV10 relaxation, with the learned potential PET-MAD choosing the steps, 24 runs (121 to 175 atoms): 16 to 384 s each on 16 vCPUs (AMD EPYC, Intel Xeon).", "anneals by molecular dynamics, and relaxations with a learned potential, and not DFT, 6 runs (159 to 175 atoms): 57 to 214 s each on one shared H100.", "r²SCAN+rVV10 single point, with a search for lower electronic states, 16 runs (121 to 175 atoms): 53 to 571 s each on 16 vCPUs (AMD EPYC, Intel Xeon).", "r²SCAN+rVV10 search for a saddle in the DFT code, with the learned potential PET-MAD choosing the steps, 6 runs (159 to 175 atoms): 48 to 227 s each on 16 vCPUs (AMD EPYC).", "r²SCAN+rVV10 relaxation of a molecule in the DFT code, with the learned potential PET-MAD choosing the steps (10 atoms): 28 s on 8 vCPUs (AMD EPYC).", "r²SCAN+rVV10 single point of a molecule in the DFT code, with a search for lower electronic states (10 atoms): 24 s on 8 vCPUs (AMD EPYC).", "rev-vdW-DF2 single point, with a search for lower electronic states, 2 runs (121 to 137 atoms): 28 to 33 s each on 16 vCPUs (AMD EPYC).", "optB88-vdW single point, with a search for lower electronic states, 2 runs (121 to 137 atoms): 35 to 53 s each on 16 vCPUs (AMD EPYC).", "HSE06-D3(BJ) single point, with a search for lower electronic states, 2 runs (121 to 137 atoms): 14 to 17 s each on one H100.", "ωB97M-V single point, with a search for lower electronic states, 2 runs (121 to 137 atoms): 24 to 28 s each on one H100.", "rev-vdW-DF2 single point of a molecule in the DFT code, with a search for lower electronic states (38 atoms): 35 s on 16 vCPUs (AMD EPYC).", "optB88-vdW single point of a molecule in the DFT code, with a search for lower electronic states (38 atoms): 25 s on 16 vCPUs (AMD EPYC).", "HSE06-D3(BJ) single point of a molecule in the DFT code, with a search for lower electronic states (38 atoms): 13 s on one H200.", "ωB97M-V single point of a molecule in the DFT code, with a search for lower electronic states (38 atoms): 21 s on one H200.", "rev-vdW-DF2 single point of a molecule in the DFT code, with a search for lower electronic states (10 atoms): 25 s on 8 vCPUs (Intel Xeon).", "optB88-vdW single point of a molecule in the DFT code, with a search for lower electronic states (10 atoms): 25 s on 8 vCPUs (Intel Xeon).", "HSE06-D3(BJ) single point of a molecule in the DFT code, with a search for lower electronic states (10 atoms): 35 s on 8 vCPUs (AMD EPYC).", "ωB97M-V single point of a molecule in the DFT code, with a search for lower electronic states (10 atoms): 65 s on 8 vCPUs (AMD EPYC).", "rev-vdW-DF2 single points on 7 structures in the DFT code, with a search for lower electronic states, 2 runs (159 to 175 atoms): 236 to 1,036 s each on 16 vCPUs (AMD EPYC, Intel Xeon).", "optB88-vdW single points on 7 structures in the DFT code, with a search for lower electronic states, 2 runs (159 to 175 atoms): 226 to 580 s each on 16 vCPUs (AMD EPYC, Intel Xeon).", "HSE06-D3(BJ) single points on 7 structures in the DFT code, with a search for lower electronic states, 2 runs (159 to 175 atoms): 997 to 2,268 s each on 16 vCPUs (AMD EPYC, Intel Xeon).", "ωB97M-V single points on 7 structures in the DFT code, with a search for lower electronic states, 2 runs (159 to 175 atoms): 4,914 to 11,556 s each on 16 vCPUs (AMD EPYC, Intel Xeon).", "r²SCAN+rVV10 force constants by finite differences in the DFT code, 17 runs (38 to 175 atoms): 119 to 4,774 s each on 16 vCPUs (AMD EPYC, Intel Xeon)."]}